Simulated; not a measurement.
{"title": "CH₃F breaking its C–F bond, on bare WC(0001), ending in W", "sort": "an etchant's dissociation", "process": "chemical etching, by neutral molecules or atoms in a vacuum, with no ions, light or solvent", "equation": "the surface + CH₃F(g) → CH₂ (on 3 W) + F (on 1 W) + H (on 3 W)", "notation": "A star marks an atom that is bound to the rest of the solid, a dot a dangling bond, and (g) one molecule or atom in the gas.", "surface": "bare WC(0001), ending in W.", "molecules": ["CH₃F, fluoromethane"], "series": [{"series": "A molecule breaks one of its bonds on a bare surface (the surface: bare WC(0001), ending in W)", "what_changes": "the etchant", "here": "CH₃F"}, {"series": "A molecule breaks one of its bonds on a bare surface (the etchant: CH₃F)", "what_changes": "the surface and its site", "here": "bare WC(0001), ending in W"}], "method": {"slab": "The slab was cut from the bulk crystal, with 7 atomic layers, and W outermost on both sides. The lowest 3 are held at the bulk's places. For this record DFT relaxed all but the 36 held atoms of the slab's 84 (W₄₈C₃₆), in a periodic cell of 10.07 by 10.07 Å at 120° (0.88 nm²) that is 25 Å high.", "dft": "Plane-wave PAW DFT, with a cutoff of 570 eV (around which the plane waves fade out), a 3×3 mesh of k-points centred on Γ, Gaussian smearing of 0.2 eV and a dipole correction. Each gas is one molecule in a box, at the same cutoff. Structures were converged on r²SCAN+rVV10's own forces, to 0.03 eV/Å unless a doubt says otherwise, by our optimiser, in which a learned potential only chooses the next point. Each energy is then a single point with a search for lower electronic states, magnetic ones included. The values in rev-vdW-DF2 and RPBE are such single points on r²SCAN+rVV10's structures, and not those methods' own minima or saddles. RPBE has no dispersion term, so can put a state that dispersion binds, as it does a large adsorbed molecule, far too high.", "search": "Paths were searched with the potential PET-MAD (PET-MAD-S 1.6, learned from r²SCAN without spin), with D3(BJ) added. From 2 choices of reacting atoms it relaxed 104 poses with the bonds half made, tried to climb from 19 of them to saddles, and drove the bonds from 10 other starts, and found 15 paths, repeats included. The choices were of these sorts: with only F drawn to W; with F drawn to W and C to W. 6 of the lowest paths were then tried in DFT. The record gives one that runs downhill from the gas if there is one, and otherwise the lowest, preferring those without side reactions. Each saddle has a negative curvature in DFT, and was followed down on both sides. A lower path, or another reaction altogether, may exist. Any barrier between the gas and the path's start wasn't searched for in DFT. Beside those counts, a second search from 37 new starts, with another learned potential, offered DFT no further path. The lowest product was sought from poses of the whole gas, and then by 394 relaxations in another learned potential, with the fragments set down at random sites or as in like cases' products. DFT relaxed 2 of the forms that those searches gave. The times that are listed leave out those searches' runs on the potentials.", "zero_point_terms": "They are harmonic, from the vibrations of 9 atoms at and around the reacting bonds, with all the others held.", "warnings": "The optimiser's points go through the program's interface for dynamics, which can warn of a trajectory's energy whenever the search jumps to an unrelated structure. A real change of electronic state at a given structure shows against its single point, and is then listed as a doubt."}, "known_errors": ["This sort of step hasn't been checked against measurements. Where 17 saddles from the same search were set against experiments, mostly for small molecules on silicon and metals, r²SCAN+rVV10's energy from the gas was off by 0.38 eV on average (70% of their mean size), and too low in 16. In a related check of 14 measured bonds of H, O, Cl and I atoms to metals, r²SCAN+rVV10 overbound by a mean 12% (28% in the four with a halogen), where RPBE erred by 5%.", "In a random 44 steps with a whole barrier, a harder search from another seed moved that by a mean 0.04 eV (3%), and lowered no highest saddle by over 0.05 eV, but in two it found only a barrier 0.3 or 0.5 eV (5 or 48%) higher. Of eight with a partial or stray path, it lowered one by 1.05 eV (75% of those barriers' mean). Of 11 with no barrier, it gave a saddle in one. ", "Energies are electronic ones, extrapolated to no smearing, with no zero-point, thermal or entropy terms and no spin–orbit coupling. They hold for this slab and coverage, and the slab's size wasn't varied for this case."], "doubts": ["Some of these results are doubtful; see the notes after them."], "reacting_bonds": {"mechanism_searched": "One C–F bond parts. The halves were drawn towards open atoms of the surface, but are free to end anywhere, or to part further.", "site_and_mechanism": "with only F drawn to W", "bonds_to_break": ["F89–C85"], "pairs_that_the_search_drew_together": ["W73–F89"]}, "outcome": "One saddle was found on the path. At its highest saddle the molecule is also losing an H, so that isn't the saddle of the named bond's plain splitting. The lowest product found with no other bond of the gas parted is CH₃ (on 3 W) + F (on 3 W).", "values": [{"quantity": "barrier", "definition": "The energy of the saddle less that of the path's start.", "eV": {"r²SCAN+rVV10": 0.86, "rev-vdW-DF2": 0.79, "RPBE": 1.02}, "agreement": "The slab's 2 methods with dispersion span 0.07 eV, or 8% of r²SCAN+rVV10's value.", "zero_point_term_to_add_eV": {"r²SCAN+rVV10": -0.17}}, {"quantity": "saddle's energy from the gas", "definition": "The energy of the saddle less that of the reactants apart. It's negative where the saddle lies below the gas's level.", "eV": {"r²SCAN+rVV10": 0.39, "rev-vdW-DF2": 0.44, "RPBE": 1.13}, "agreement": "The slab's 2 methods with dispersion agree on the sign, and span 0.05 eV, or 13% of r²SCAN+rVV10's value. RPBE, without dispersion, has the same sign as r²SCAN+rVV10.", "zero_point_term_to_add_eV": {"r²SCAN+rVV10": -0.14}}, {"quantity": "reverse barrier", "definition": "The energy of the saddle less that of the path's end.", "eV": {"r²SCAN+rVV10": 3.29, "rev-vdW-DF2": 3.07, "RPBE": 2.89}, "agreement": "The slab's 2 methods with dispersion span 0.22 eV, or 7% of r²SCAN+rVV10's value.", "zero_point_term_to_add_eV": {"r²SCAN+rVV10": 0.08}}, {"quantity": "largest rise", "definition": "Each method's own largest rise from one state to a later one, between the reactants and the products, among the states that it calculated. In r²SCAN+rVV10 it's from the path's start to the saddle.", "eV": {"r²SCAN+rVV10": 0.86, "rev-vdW-DF2": 0.79, "RPBE": 1.13}, "agreement": "The slab's 2 methods with dispersion span 0.07 eV, or 8% of r²SCAN+rVV10's value.", "zero_point_term_to_add_eV": {"r²SCAN+rVV10": -0.17}}, {"quantity": "adsorption energy", "definition": "The energy of the path's start less that of the reactants apart. It's negative where the gas binds, before it reacts. Only places near the reacting sites were searched.", "eV": {"r²SCAN+rVV10": -0.46, "rev-vdW-DF2": -0.35, "RPBE": 0.12}, "agreement": "The slab's 2 methods with dispersion agree on the sign, and span 0.11 eV, or 24% of r²SCAN+rVV10's value. RPBE, without dispersion, has the opposite sign to r²SCAN+rVV10.", "zero_point_term_to_add_eV": {"r²SCAN+rVV10": 0.04}}, {"quantity": "reaction energy", "definition": "The energy of the path's end less that of the reactants apart. It's negative where the step releases energy. The product is the minimum in which this path ends, and may not be the lowest.", "eV": {"r²SCAN+rVV10": -2.9, "rev-vdW-DF2": -2.63, "RPBE": -1.76}, "agreement": "The slab's 2 methods with dispersion agree on the sign, and span 0.27 eV, or 9% of r²SCAN+rVV10's value. RPBE, without dispersion, has the same sign as r²SCAN+rVV10.", "zero_point_term_to_add_eV": {"r²SCAN+rVV10": -0.22}}, {"quantity": "reaction energy to the lowest product found", "definition": "The energy of the same bond's splitting, to the lowest product of a separate search over sites and conformers, which a learned potential proposed and DFT relaxed. No path to that product was calculated. This case's series take this value. In it C85 is bonded to H88, H86, H87, W78, W79 and W76; F89 is bonded to W73, W74 and W83.", "eV": {"r²SCAN+rVV10": -3.65, "rev-vdW-DF2": -3.18, "RPBE": -2.2}, "agreement": "The slab's 2 methods with dispersion agree on the sign, and span 0.47 eV, or 13% of r²SCAN+rVV10's value. RPBE, without dispersion, has the same sign as r²SCAN+rVV10."}], "rate_constants": {"about": "log₁₀ of rates in s⁻¹ over one saddle at one site, by harmonic transition-state theory. Each takes its method's energies, and r²SCAN+rVV10's quantum vibrations of the atoms that the zero-point terms cover, with those under 50 cm⁻¹ raised to that. The spread is that of the methods with dispersion. It isn't the whole error, since tunnelling, other paths, anharmonic motion and the other atoms' entropy are left out. None is given where a barrier is too low for the theory, or from a molecule that the method binds by under 3kT. They haven't been checked against measurements, and aren't rates of growth or etching.", "tables": [{"of": "From the gas over the saddle. It's for a free site and an ideal gas at 1 Torr, and holds while adsorbed molecules mostly desorb again. None is given where they would mostly fill the site.", "rates": [{"celsius": 25, "log10_per_second": {"r²SCAN+rVV10": -3.0, "rev-vdW-DF2": -3.7, "RPBE": -15.5}, "spread_in_decades": 0.7}, {"celsius": 250, "log10_per_second": {"r²SCAN+rVV10": -0.9, "rev-vdW-DF2": -1.3, "RPBE": -8.0}, "spread_in_decades": 0.4}, {"celsius": 600, "log10_per_second": {"r²SCAN+rVV10": 0.5, "rev-vdW-DF2": 0.2, "RPBE": -3.8}, "spread_in_decades": 0.3}]}, {"of": "From the path's start over the saddle. The molecule can desorb instead, so this doesn't rank gases by how readily they react.", "rates": [{"celsius": 25, "log10_per_second": {"r²SCAN+rVV10": 0.3, "rev-vdW-DF2": 1.4, "RPBE": null}, "spread_in_decades": 1.1}, {"celsius": 250, "log10_per_second": {"r²SCAN+rVV10": 5.2, "rev-vdW-DF2": 5.9, "RPBE": null}, "spread_in_decades": 0.7}, {"celsius": 600, "log10_per_second": {"r²SCAN+rVV10": 8.0, "rev-vdW-DF2": 8.4, "RPBE": null}, "spread_in_decades": 0.4}]}, {"of": "Backwards from the path's end over the saddle.", "rates": [{"celsius": 25, "log10_per_second": {"r²SCAN+rVV10": -44.1, "rev-vdW-DF2": -40.3, "RPBE": -37.4}, "spread_in_decades": 3.8}, {"celsius": 250, "log10_per_second": {"r²SCAN+rVV10": -19.5, "rev-vdW-DF2": -17.3, "RPBE": -15.6}, "spread_in_decades": 2.2}, {"celsius": 600, "log10_per_second": {"r²SCAN+rVV10": -6.4, "rev-vdW-DF2": -5.1, "RPBE": -4.1}, "spread_in_decades": 1.3}]}]}, "notes": ["The first search's path had its top at +0.39 eV from the reactants apart in r²SCAN+rVV10, and a saddle at which none of the step's bonds was clearly changing. So the search was repeated from another seed. That gave a path whose saddles and end reach +0.39 eV, and whose end, which may be no minimum or may have reacted further, lies at -2.90 eV. It was less sound or not clearly better, so this record gives the first. The first's end lies at -2.90 eV."], "states": {"about": "All of these are r²SCAN+rVV10's, unless a key names another method. An atom's number is its place in the cell, and a bonded neighbour is any atom within about 1.3 times the sum of the covalent radii, which at a saddle can be a mere contact. Energies count from the surface before the step, with any arriving gas far away. An imaginary wavenumber is from DFT's curvature along a direction that the optimiser's model gave, so its size is a lower limit. Stiff vibrations are the harmonic ones above 1300 cm⁻¹, of the atoms around the reacting bonds alone. Where a molecule has no bound empty level, its LUMO is a state of its box. A d band's centre is taken from 10 eV below the Fermi level to 5 eV above. The dipole is the whole cell's, and is positive where its positive end is on top.", "in_order": [{"state": "the surface before the step", "is": "a minimum", "bonded_neighbours_Å": {"W73": "C71 2.16, C61 2.16, C70 2.16"}, "bader_charges_e": {"W73": 0.72}, "work_function_eV": 5.17, "d_band_centres_from_the_fermi_level_eV": {"W73": -0.37}, "dipole_e_Å": -0.01}, {"state": "the arriving gas", "is": "a molecule of CH₃F", "lengths_Å": {"F89–C85": 1.39}, "stiff_vibrations_per_cm": [1481, 1491, 1491, 3025, 3110, 3112], "bonded_neighbours_Å": {"C85": "H87 1.09, H88 1.09, H86 1.09, F89 1.39", "F89": "C85 1.39"}, "bader_charges_e": {"C85": 0.62, "F89": -0.67}, "homo_lumo_gap_eV": {"r²SCAN+rVV10": 8.36}}, {"state": "the path's start", "is": "a minimum", "energy_eV": -0.46, "lengths_Å": {"F89–C85": 1.42, "W73–F89": 2.37}, "stiff_vibrations_per_cm": [1452, 1464, 1474, 3035, 3136, 3158], "bonded_neighbours_Å": {"W73": "C71 2.17, C61 2.17, C70 2.17, F89 2.37", "C85": "H86 1.09, H87 1.09, H88 1.09, F89 1.42", "F89": "C85 1.42, W73 2.37"}, "bader_charges_e": {"W73": 0.91, "C85": 0.51, "F89": -0.7, "sum over the atoms from the gas": -0.05}, "work_function_eV": 4.3, "dipole_e_Å": 0.41}, {"state": "the saddle", "is": "a saddle", "energy_eV": 0.39, "lengths_Å": {"F89–C85": 1.45, "W73–F89": 2.42}, "imaginary_wavenumber_per_cm": 1091, "stiff_vibrations_per_cm": [1418, 1791, 3041, 3111], "bonded_neighbours_Å": {"W73": "C70 2.16, C71 2.17, C61 2.18, F89 2.42", "C85": "H87 1.09, H86 1.09, F89 1.45, W74 2.42", "F89": "C85 1.45, W73 2.42"}, "bader_charges_e": {"W73": 0.93, "C85": 0.21, "F89": -0.69, "sum over the atoms from the gas": -0.5}, "work_function_eV": 4.71, "dipole_e_Å": 0.21, "other_bonds_since_the_reactants": "W74–C85 and W74–H88 formed, and C85–H88 parted"}, {"state": "the path's end", "is": "a minimum", "energy_eV": -2.9, "lengths_Å": {"F89–C85": 3.0, "W73–F89": 1.9}, "stiff_vibrations_per_cm": [1528, 2374, 3090], "bonded_neighbours_Å": {"W73": "F89 1.90, C70 2.21, C61 2.21, C71 2.27", "C85": "H86 1.09, H87 1.16, W74 2.14, W83 2.15, W75 2.44", "F89": "W73 1.90"}, "bader_charges_e": {"W73": 1.21, "C85": -0.93, "F89": -0.69, "sum over the atoms from the gas": -2.01}, "work_function_eV": 4.78, "dipole_e_Å": 0.17, "other_bonds_since_the_reactants": "W74–C85, W74–H88, W75–C85, W77–H88, W81–H88, W83–C85 and W83–H87 formed, and C85–H88 parted"}]}, "structures": {"about": "Positions in Å of the reacting groups and the atoms that hold them, with the vacuum along +z. The minima and saddles are r²SCAN+rVV10's. The slab is periodic in its plane, so two bonded atoms may be printed a cell apart.", "the path's start": "C61 -0.85 4.36 13.11; C70 -3.35 2.92 13.11; C71 -3.35 5.80 13.11; W73 -2.52 4.36 14.50; W74 -2.52 7.27 14.45; W75 0.00 0.00 14.46; W77 0.01 5.81 14.45; W81 0.00 8.72 14.46; W83 -5.04 5.82 14.45; C85 -2.72 5.35 17.77; H86 -2.48 4.97 18.76; H87 -3.77 5.64 17.69; H88 -2.06 6.16 17.47; F89 -2.51 4.27 16.87", "the saddle": "C61 -0.85 4.36 13.11; C70 -3.35 2.92 13.11; C71 -3.35 5.81 13.11; W73 -2.53 4.36 14.49; W74 -2.52 7.25 14.51; W75 -0.01 0.01 14.45; W77 0.03 5.81 14.45; W81 0.02 8.73 14.46; W83 -5.05 5.81 14.44; C85 -2.47 6.54 16.82; H86 -1.81 6.81 17.65; H87 -3.49 6.85 17.06; H88 -1.39 6.89 15.91; F89 -2.46 5.10 16.79", "the path's end": "C61 -0.85 4.35 13.11; C70 -3.34 2.92 13.11; C71 -3.35 5.80 13.16; W73 -2.47 4.29 14.62; W74 -2.54 7.35 14.49; W75 0.00 -0.02 14.49; W77 0.03 5.79 14.45; W81 0.01 8.73 14.45; W83 -5.09 5.84 14.49; C85 -4.06 7.03 15.96; H86 -3.83 7.48 16.93; H87 -4.58 6.07 16.37; H88 -0.82 7.28 15.55; F89 -2.61 4.46 16.51"}, "notes_on_the_results": {"doubts": ["By the path's end, C85–H88 parted too. The search didn't ask for that, and the energies include it.", "At the saddle none of the step's own bonds is clearly forming or breaking: each is either well beyond a bond's length or little changed by the unstable mode, in which H88 moves most. So it's either a very loose saddle or that of another motion on the way, such as a group's turning. Values that rest on it are this path's, and a better path may lie lower."]}, "run_times": ["search for the step's paths with the learned potential PET-MAD and D3(BJ), 2 runs (89 atoms): 1,611 to 3,293 s each on 16 vCPUs (AMD EPYC).", "starts for a second search with the learned potential PET-MAD and D3(BJ), 2 runs (89 atoms): 208 to 232 s each on 8 vCPUs (AMD EPYC).", "searches for saddles and their ends with a learned potential, and not DFT, 2 runs (89 atoms): 118 to 159 s each on one shared H100.", "r²SCAN+rVV10 relaxation, with the learned potential PET-MAD choosing the steps, 6 runs (84 to 89 atoms): 114 to 646 s each on 16 vCPUs (AMD EPYC 9755, AMD EPYC 9R45, Intel Xeon, Intel Xeon 6975P-C).", "r²SCAN+rVV10 single point, with a search for lower electronic states, 12 runs (84 to 89 atoms): 394 to 1,096 s each on 16 vCPUs (AMD EPYC, Intel Xeon, Intel Xeon 6975P-C).", "r²SCAN+rVV10 relaxation of a molecule in the DFT code, with the learned potential PET-MAD choosing the steps (5 atoms): 12 s on 8 vCPUs (AMD EPYC).", "r²SCAN+rVV10 single point of a molecule in the DFT code, with a search for lower electronic states (5 atoms): 22 s on 8 vCPUs (AMD EPYC).", "r²SCAN+rVV10 search for saddles and their ends in the DFT code, with the learned potential PET-MAD choosing the steps, 2 runs (89 atoms): 5,200 to 6,078 s each on 16 vCPUs (Intel Xeon).", "rev-vdW-DF2 single point, with a search for lower electronic states, 2 runs (84 to 89 atoms): 253 to 380 s each on 16 vCPUs (AMD EPYC 9R45, Intel Xeon 6975P-C).", "RPBE single point, with a search for lower electronic states, 2 runs (84 to 89 atoms): 250 to 426 s each on 16 vCPUs (AMD EPYC, AMD EPYC 9755).", "rev-vdW-DF2 single point of a molecule in the DFT code, with a search for lower electronic states (5 atoms): 15 s on 8 vCPUs (AMD EPYC).", "RPBE single point of a molecule in the DFT code, with a search for lower electronic states (5 atoms): 9 s on 8 vCPUs (AMD EPYC).", "rev-vdW-DF2 single points on 3 structures in the DFT code, with a search for lower electronic states, 2 runs (89 atoms): 611 to 2,395 s each on 16 vCPUs (AMD EPYC, Intel Xeon).", "RPBE single points on 3 structures in the DFT code, with a search for lower electronic states, 2 runs (89 atoms): 752 to 950 s each on 16 vCPUs (AMD EPYC, Intel Xeon 6975P-C).", "r²SCAN+rVV10 force constants by finite differences in the DFT code, 8 runs (84 to 89 atoms): 739 to 3,790 s each on 16 vCPUs (AMD EPYC, Intel Xeon).", "r²SCAN+rVV10 force constants by finite differences in the DFT code (5 atoms): 70 s on 8 vCPUs (AMD EPYC)."]}